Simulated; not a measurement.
{"formula": "Rb3NpSn2Te6", "space_group": "C2/m", "property": "orbital make-up of the electronic states", "method": {"name": "r²SCAN+rVV10, with Löwdin's projections of the states", "program": "our DFT code", "known_error": "In our tests on 61 crystals, our DFT code and VASP agreed within 0.05 eV on a centre and 1 point on a share nine times in ten, but another choice of orbitals often changes a share by 10 to 60% of itself, and typically moves a centre by 0.1 eV, or by 0.3 for an early metal's d and 0.7 for a metal's p."}, "notes": ["Our DFT code projects the states on free atoms' orbitals, made orthogonal by Löwdin's method, and our own script averages over energy, so counts and shares are approximate.", "A shell's centre is the mean energy of the middle 80% of its filled states, over all its element's atoms, and its marks are the means around their 10% and 90% points. Its count includes its share of the bonds, so a formally empty shell has one too.", "In reality the 5f states of Np are much changed by spin–orbit coupling and by correlation, which are left out, so their figures are only a rough guide.", "Densities of states are of both spins, and are converged to about 5%, except beside narrow peaks and in dips. Those at the Fermi level are averaged over about 0.1 eV, so beside a steep edge they take in its tail.", "The empty d shell of Rb isn't projected on, though those of Ca, Sr and Ba are. So the other atoms' figures take in part of that weight, and can read up to about a fifth higher than they would beside one of those three.", "The rest of the states lies in shells that aren't named, such as most elements' outer s, or in no orbital, as between the atoms. Most metals' empty p shells aren't projected on, so their neighbours' counts and shares take in part of that weight.", "The d shell of Np is wide enough to take in part of the neighbours' states, so its weight in the filled states and at the Fermi level can be too high.", "These states are calculated without spin–orbit coupling, which would split Rb 4p, Sn 5p and Te 5p.", "The remaining notes are on the crystal's structure and ground state.", "A partly filled 5f shell has several states in r²SCAN, and a calculation can end in one that is up to 0.1 eV per atom above the lowest, with another gap and another ranking of the magnetic orders. In our tests, r²SCAN's volumes for metals with moments on uranium, plutonium or americium ran from 6% too small to 15% too large.", "The ground state's moments on neptunium are the spins alone, without the orbital moments that spin–orbit coupling brings. The real moments on neptunium, and their order, may be quite different, and in many such metals they vanish.", "r²SCAN+rVV10 can give a metal moments that are too large, or that the real one lacks, and can choose the wrong order."], "caution": "The crystal's structure or ground state is in some doubt; see the notes after the results.", "values": {"filled_shells": {"Rb 4p": {"electrons_per_atom": 6.0, "centre_eV": -11.58, "lower_mark_eV": -11.8, "upper_mark_eV": -11.1}, "Np 6d": {"electrons_per_atom": 2.4, "centre_eV": null, "lower_mark_eV": null, "upper_mark_eV": -0.6}, "Np 5f": {"electrons_per_atom": 4.0, "centre_eV": -1.21, "lower_mark_eV": -1.8, "upper_mark_eV": -0.7}, "Sn 5s": {"electrons_per_atom": 1.8, "centre_eV": -5.85, "lower_mark_eV": -9.2, "upper_mark_eV": -0.4}, "Sn 5p": {"electrons_per_atom": 1.9, "centre_eV": null, "lower_mark_eV": null, "upper_mark_eV": -1.8}, "Te 5s": {"electrons_per_atom": 1.8, "centre_eV": -10.52, "lower_mark_eV": -11.4, "upper_mark_eV": -8.8}, "Te 5p": {"electrons_per_atom": 4.6, "centre_eV": -1.93, "lower_mark_eV": -3.8, "upper_mark_eV": -0.8}}, "states_at_the_fermi_level_per_eV_per_atom": 0.34, "mean_states_per_eV_per_atom_in_ranges_from_the_fermi_level": {"−1.5 to 0 eV": 0.91, "−0.3 to 0 eV": 0.38, "0 to 0.3 eV": 0.28, "0 to 1.5 eV": 0.28}, "shares_at_the_fermi_level_percent": {"Te 5p": 56, "Sn 5s": 21, "Np 5f": 14, "Np 6d": 4, "Sn 5p": 1, "Te 5s": 1, "the rest": 3}, "states_at_the_fermi_level_per_eV_per_atom_of_its_element": {"Np 6d": 0.16, "Np 5f": 0.58, "Sn 5s": 0.42, "Sn 5p": 0.025, "Te 5s": 0.004, "Te 5p": 0.39}}, "structure": {"cell": {"a": 7.891, "b": 13.677, "c": 8.757, "beta": 107.48}, "sites": [["Rb", "2a", 0, 0, 0], ["Rb", "4g", 0, 0.3295, 0], ["Np", "2d", 0, 0.5, 0.5], ["Sn", "4h", 0, 0.166, 0.5], ["Te", "4i", 0.2406, 0, 0.6993], ["Te", "8j", 0.2287, 0.337, 0.6979]], "relaxed_in": "r²SCAN+rVV10", "starting_structure": "a calculated one from the Alexandria database"}, "ground_state": {"method": "r²SCAN+rVV10", "program": "our DFT code", "energy_above_hull_meV_per_atom": 51, "magnetic_order": "antiferromagnetic"}, "notes_on_the_results": {"notes": ["Part of Np 6d lies far down, among the s bands, which pull its lower mark down to −10.5 eV, and can pull its centre too, which comes out at −3.11 eV, so neither is given as a value.", "Part of Sn 5p lies far down, among the s bands, which pull its lower mark down to −10.5 eV, and can pull its centre too, which comes out at −3.63 eV, so neither is given as a value.", "Energies are from the Fermi level, and states are counted down to −12 eV, or −17 for Rb 4p, Np 6d, Sn 5s, Sn 5p, Te 5s and Te 5p. A shell may have gaps between its marks, so its centre is a mean and needn't be a level. Weight in a distant band can pull a mark far out, and the centre too.", "Within 1.5 eV of the Fermi level the density of states, per eV and atom and averaged over about 0.1 eV, is highest (1.91) at −1.15 eV. It stays above half of that from −1.73 to −0.83 eV, which reaches beyond those 1.5 eV. Unaveraged, it is under 0.002, as in a gap or a very light band, from about +1.08 to +1.53 eV.", "The remaining notes are on the crystal's structure and ground state.", "The ground state's Fermi level lies about 0.3 eV below a gap of about 0.3 eV, with 2 holes between them for every 24 atoms. DFT can miss strong correlation in the 5f bands of neptunium, so the real states at the Fermi level may be quite different."]}, "run_times": {"this_property": ["Our DFT code, r²SCAN+rVV10 single point with density of states (24 atoms, 75 k-points, 360-point k-mesh for the density of states, spin-polarised): 14 min on 16 vCPUs (Intel Xeon)."]}}